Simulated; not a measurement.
{"material": "amorphous Hf₆₂La₃₈ oxynitride with 47% N", "nominal_atomic_percent": {"Hf": 25.15, "La": 15.41, "N": 27.94, "O": 31.5}, "how_its_cells_were_made": "The learned potential PET-MAD-S 1.6 cooled 6 melts of about 99 atoms (starting temperature 4500 K) at 98 to 300 K/ps, with its pressure corrected to DFT's, to 45% of their starting temperature, and then to 300 K in a few ps. VASP, in r²SCAN+rVV10 without spin, then relaxed each glass's atoms and volume at 0 K. Springs kept the hot anions from pairing. So fast a quench leaves more disorder than a real glass has, and the composition may really crystallise or unmix.", "cells": 6, "density": {"method": "The volume that VASP's r²SCAN+rVV10 gave after the learned potential's quench.", "known_error": "It was 4% from the measured density (root mean square) in 45 oxide glasses and dense films.", "g_per_cm3": 8.23}, "thermal_conductivity": {"method": "Calculated by the harmonic theory of Allen and Feldman, in r²SCAN+rVV10 without spin, by our plane-wave PAW DFT code. That relaxed each cell's atoms again at its volume, to 0.003 eV/Å, and found its force constants by perturbation theory, at 500 eV and Γ. They were interpolated to 4×4×4 wavevectors, with the long-ranged forces of the Born charges. A mode's diffusivity sums its couplings to the others by the heat flux, and we gave that sum's delta function a Gaussian's standard deviation of 0.9 to 0.98 meV, which is four spacings of the lower half of the modes. The modes have Bose–Einstein statistics, and the structure is frozen at every temperature. Anharmonicity, the long free paths of sound waves, any electrons' heat and a film's interfaces are left out.", "known_error": "It usually reads low, and it failed its check on films. For about 55 bulk oxide glasses at room temperature, it gave a median 0.8 of the measured value, and 0.65 to 1.1 for eight in ten. About a quarter of those were measured as diffusivities, which we multiplied by our own heat capacities. For 19 oxide and nitride films the median was 0.8 too, but that range was 0.5 to 1.6, and it predicted the changes between one laboratory's films no better than assuming none. In–Zn and In–Ga–Zn oxides read 0.45 to 0.75, and no oxide of Hf or Zr could be checked. Other temperatures are nearly unchecked, and the cold values can be much lower still, as Si₃N₄'s was at 100 K.", "numerical_tests": "In tests on three to fourteen oxide cells each, other k-points, a higher cutoff or HSE06 moved the value at 300 K by under 2%. Twice the atoms moved Al₂O₃'s by 2%, and SiO₂'s by −1 ± 8%. VASP's force constants, with our own sum, agreed within 3% in two cells.", "cautions": ["Some of these results are doubtful; see the notes after them."], "at_300_k_w_per_m_k": 0.729, "its_standard_error_over_the_cells": 0.008, "by_cell_at_300_k_w_per_m_k": {"1": 0.75, "2": 0.714, "3": 0.733, "4": 0.726, "5": 0.702, "6": 0.751}, "thermal_diffusivity_at_300_k_mm2_per_s": 0.337, "by_temperature_w_per_m_k": {"100 K": 0.403, "150 K": 0.528, "200 K": 0.619, "250 K": 0.684, "300 K": 0.729, "400 K": 0.785, "500 K": 0.816, "600 K": 0.834}, "notes_on_the_results": {"cautions": ["In cells 1 and 5, some interpolated modes away from Γ are imaginary, and are left out."]}}, "minimum_thermal_conductivity": {"method": "Cahill and Pohl's formula, for comparison, with the speeds of sound from Voigt's averages of VASP's r²SCAN+rVV10 elastic constants. For those a learned potential proposed how the ions follow a strain.", "known_error": "For about 75 oxides and nitrides, the value at 300 K was a median 1.0 times the measured one, and 0.7 to 1.6 for eight in ten. Such cells' Young's moduli average about a fifth under the measured ones, so the speeds are probably a tenth low.", "longitudinal_and_transverse_speeds_km_per_s": [4.32, 2.19], "at_300_k_w_per_m_k": 0.73, "at_high_temperature_w_per_m_k": 0.79}, "thermodynamics": {"method": "Our harmonic sums over the same r²SCAN+rVV10 modes of our DFT code, at constant volume.", "known_error": "They weren't checked against measurements. They leave out anharmonicity, expansion, the glass transition and the configurational entropy.", "heat_capacity_j_per_g_k": {"100 K": 0.128, "150 K": 0.179, "200 K": 0.216, "250 K": 0.244, "300 K": 0.263, "400 K": 0.288, "500 K": 0.302, "600 K": 0.31}, "vibrational_entropy_at_300_k_j_per_k_and_mole_of_atoms": 23.7, "zero_point_energy_mev_per_atom": 59.9}, "vibrations": {"method": "Our sums over the same harmonic r²SCAN+rVV10 modes and Allen–Feldman diffusivities of our DFT code, with the cells pooled. A participation ratio is 1 where all atoms share a mode's energy equally.", "known_error": "They weren't checked against measurements. In four cells of various glasses, VASP's wavenumbers agreed within about 5 cm⁻¹ (root mean square). So small a cell describes the lowest band poorly, and overstates a localised mode's participation ratio.", "columns": ["per cent of the modes", "their mean diffusivity in mm²/s", "per cent of the conductivity at 300 K", "their mean participation ratio at Γ", "per cent of the infrared intensity at Γ, by the Born charges of every cell"], "by_wavenumber_per_cm": {"0 to 50": [3.2, 0.69, 8.1, 0.22, 0.2], "50 to 100": [11.4, 0.459, 19.4, 0.27, 1.4], "100 to 150": [12.9, 0.375, 17.5, 0.29, 2.4], "150 to 200": [10.5, 0.305, 11.2, 0.32, 3.7], "200 to 250": [7.9, 0.203, 5.5, 0.31, 6.3], "250 to 300": [6.3, 0.239, 4.9, 0.26, 10.1], "300 to 350": [6.7, 0.3, 6.1, 0.26, 19.0], "350 to 400": [6.3, 0.322, 5.9, 0.27, 13.5], "400 to 450": [6.0, 0.32, 5.2, 0.26, 11.6], "450 to 500": [6.2, 0.312, 4.8, 0.26, 7.2], "500 to 550": [5.8, 0.316, 4.2, 0.26, 7.3], "550 to 600": [4.7, 0.317, 3.0, 0.24, 6.6], "600 to 650": [3.5, 0.292, 1.9, 0.2, 4.9], "650 to 700": [2.8, 0.261, 1.2, 0.18, 1.8], "700 to 750": [2.4, 0.216, 0.8, 0.13, 1.7], "750 to 800": [2.2, 0.099, 0.3, 0.08, 1.2], "800 to 850": [1.1, 0.04, 0.0, 0.04, 0.9], "850 to 900": [0.2, 0.02, 0.0, 0.02, 0.3]}}, "dielectric_response": {"method": "Perturbation theory in r²SCAN+rVV10 by our DFT code, on a shifted 2×2×2 mesh, with the ions' part from the harmonic modes at Γ. One soft mode can dominate that part in a cell, so these are medians over every cell.", "known_error": "These weren't themselves checked against measurements. In 356 oxide cells both constants were a median 2% above those of a method in VASP, whose static constant erred by about 25% against measured oxides. That one was 1.6 to 1.8 times too high for five of nine films with much La or Zr, and only 0.4 to 0.6 of the four highest measured constants, those of Nb₂O₅, SrTa₂O₆, LaLuO₃ and a bismuth borate.", "electronic_dielectric_constant": 5.6, "static_dielectric_constant": 26.1, "mean_born_charges_e": {"Hf": 4.46, "La": 4.23, "N": -3.28, "O": -2.73}}, "notes_on_the_results": {"remarks": ["1 of the 6 melts showed Bragg peaks at first, and ended amorphous only when cooled again, faster."]}, "run_times": ["r²SCAN+rVV10 relaxation, perturbation theory with a field and Allen–Feldman sums in our DFT code, 6 runs (96 to 104 atoms): 903 to 1,166 s each on 16 vCPUs (AMD EPYC)."]}